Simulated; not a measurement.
{"formula": "RbCoTeO6", "space_group": "P312", "property": "magnetic ground state among collinear orders", "method": {"name": "r²SCAN+U (U = 2.3 eV on Co)", "program": "dft", "known_error": "On oxides and halides with a U in our tests, it told rightly whether a magnet has a net moment or is an antiferromagnet in 158 of 184, missed measured ordered moments by 0.3 μB on average, and gave an order to 10 of 11 that really have none. Its competing phases and elements may have used any of our builds. Put on one zero, their energies agreed within 0.13 meV per atom in nine of ten, but about one magnetic run in fifty ended in another state."}, "notes": ["The moments are spins alone, and a site's is that within a sphere whose radius is about 0.4 of its atom's shortest bond.", "The values with spin–orbit coupling rest on a further run, with no atom moved and the spins started along c. All the others leave it out.", "In our tests on oxides, the gap in r²SCAN with a U missed measured ones by 0.5 eV on average, and was about as often too wide as too narrow."], "caution": "Some of these results are doubtful; see the notes after them.", "values": {"magnetic_order": "ferromagnetic", "kind_of_order_is_decided_in_this_method": false, "net_moment_μB_per_formula_unit": 2.0, "magnetisation_T": 0.17, "site_moments_μB": {"Co": 1.61, "O": 0.04}, "with_spin_orbit": {"sizes_of_spin_moments_μB": {"Co": 1.6}, "net_spin_moment_μB_per_formula_unit": 2.0}, "without_it_on_the_same_k_points": {"sizes_of_spin_moments_μB": {"Co": 1.61}, "net_spin_moment_μB_per_formula_unit": 2.0}, "list_of_orders": [{"order": "spins opposed in none of the Co–Co pairs at 5.03 Å and all at 6.38 Å", "energy_meV_per_magnetic_atom": -0.1}, {"order": "spins opposed in none of the Co–Co pairs at 5.03 Å and half at 6.38 Å", "energy_meV_per_magnetic_atom": -0.1}, {"order": "parallel spins", "energy_meV_per_magnetic_atom": 0}, {"order": "spins opposed in 2/3 of the Co–Co pairs at 5.03 Å and none at 6.38 Å", "energy_meV_per_magnetic_atom": 1.8}]}, "structure": {"cell": {"a": 5.035, "c": 6.378}, "sites": [["Rb", "1a", 0, 0, 0], ["Co", "1d", "1/3", "2/3", 0.5], ["Te", "1f", "2/3", "1/3", 0.5], ["O", "6l", 0.0113, 0.3947, 0.3312]], "relaxed_in": "r²SCAN+U (U = 2.3 eV on Co)", "starting_structure": "a calculated one from the Alexandria database"}, "ground_state": {"method": "r²SCAN+U", "program": "dft", "energy_above_hull_meV_per_atom": 104}, "notes_on_the_results": {"notes": ["By their coarse meshes of k-points, the list's energies can be several meV off.", "The magnetic order is undecided, since the lowest states are too close to rank with confidence. One of them has opposed spins and no net moment, and the values are for another.", "No state is clearly lower than this one, of those found from 11 collinear starts. The list's distances and energies, per Co, are from rougher runs with fewer k-points, on the structure relaxed from parallel spins. With the full k-points, and relaxed only where that promised a gain, the best other state lies 0.1 meV per Co lower. That is so slight that parallel spins are shown by convention. The gap depends on the order: in r²SCAN+U and on the same k-points, another state, with opposed spins and no net moment, has a gap that is 0.06 eV wider. In the rougher runs, an opposed order at +1.8 meV per Co has a gap in r²SCAN+U that is 0.13 eV wider than parallel spins'. The list leaves out further states, from +1.8 up.", "The electrons with a U may settle in several states, and this is the lowest that a search found in this cell."]}}